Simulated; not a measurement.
{"material": "amorphous Si₆₅Na₂₂Ba₁₃ oxide", "family": "silicate glasses and oxynitrides", "design": {"base": "Si", "second": "Na", "second_percent": 22, "third": "Ba", "third_percent": 13, "fourth": null, "fourth_percent": 0, "nitrogen": 0}, "nominal_atomic_percent": {"Ba": 5.12, "Na": 8.66, "O": 60.63, "Si": 25.59}, "method": "One cell of this glass, which learned potentials quenched from the melt and DFT then relaxed. One cell's values scatter about the glass's. Springs kept the hot anions from pairing. So fast a quench leaves more disorder than a real glass has, and the composition may really crystallise or unmix. VASP then calculated the cells in r²SCAN+rVV10 at one k-point, without spin. A cell counts as relaxed if no force is over 0.15 eV/Å. A learned potential proposes how the ions follow a strain or a field, and directions in which it slides are pinned. That can leave one cell's modulus a fifth too high. The moduli are Voigt's averages, an upper bound. Neighbours are counted within 1.32 times the cation's usual distance to its three nearest anions, and their means are over the cations. The mean bond length averages each kind of bond's median. The formation energy is from the elements' crystals and molecules, whose runs had their own cutoff and k-meshes, with no correction. The electrons' responses are plain r²SCAN's. The spectrum is of independent electrons on a finer mesh, with the empty bands raised by HSE06's shift. Tauc's line is fitted where α is 30,000 to 200,000 per cm, and no gap is given where it ends well below the cells' lowest transitions. The index is at 633 nm, from ε∞ in a finite field, with that spectrum's dispersion.", "check_against_measurements": {"summary": "Against measurements on dense films and bulk glasses of oxides and oxynitrides, this method's mean error, and its root-mean-square error in a change, were: density 1% low and 5% (45 cases); Young's modulus 18% low and 21% (29 cases); index 1% high and 3% (34 cases); dielectric constant κ 3% low and 37% (76 cases); Tauc gap 13% low and 23% (31 cases, and 1 with no value). Over amorphous materials of all sorts, they were 1% high and 2% for 50 bond lengths, and 1% high and 13% for 53 coordination numbers. No formation energy or thermal conductivity was compared.", "properties": {"density": {"bar": "met", "least_change_taken_as_resolved": "12%"}, "Young's modulus": {"bar": "missed, with an error in a change of 21% (23% among films), against a bar of 11% and 64% for predicting no change", "least_change_taken_as_resolved": "26%"}, "refractive index": {"bar": "missed, with an error in a change of 4.1% among films, against a bar of 3.5% and 19% for predicting no change", "least_change_taken_as_resolved": "7%"}, "dielectric constant κ": {"bar": "missed, with an error in a change of 37% (45% among films), against a bar of 15% and 90% for predicting no change", "least_change_taken_as_resolved": "57%"}, "Tauc gap": {"bar": "missed, with an error in a change of 23%, against a bar of 9% and 39% for predicting no change", "least_change_taken_as_resolved": "26%"}, "mean bond length": {"bar": "missed, with an error in a change of 2.7% among films, against a bar of 2% and 22% for predicting no change", "least_change_taken_as_resolved": "4%"}, "mean coordination number": {"bar": "missed, with an error in a change of 13% (15% among films), against a bar of 10% and 69% for predicting no change", "least_change_taken_as_resolved": "17%"}}}, "atoms_in_the_cell": {"Ba": 5, "Na": 8, "O": 59, "Si": 25}, "density_g_per_cm3": 2.873, "youngs_modulus_gpa": 53.91, "mean_coordination": 4.684, "mean_bond_length_angstrom": 2.056, "formation_energy_ev_per_atom": -2.936, "bulk_modulus_gpa": 36.338, "shear_modulus_gpa": 21.517, "failures": [], "structure_from_the_learned_potential": {"cubic_cell_side_angstrom": 11.409, "positions_angstrom": {"Ba": [[3.055, 11.327, 3.348], [4.224, 5.281, 8.758], [10.32, 9.865, 0.965], [7.4, 10.87, 7.545], [7.519, 1.593, 0.282]], "Na": [[9.339, 7.414, 6.112], [1.774, 7.489, 10.447], [4.862, 5.939, 0.845], [11.206, 4.949, 7.899], [3.306, 9.068, 6.326], [9.162, 2.947, 5.297], [10.77, 1.504, 7.434], [1.09, 8.176, 3.611]], "O": [[5.225, 7.148, 4.846], [3.346, 0.72, 8.188], [11.311, 8.444, 5.479], [10.172, 5.489, 2.035], [3.243, 5.717, 4.352], [0.246, 10.589, 3.155], [3.913, 0.722, 10.674], [8.985, 8.788, 9.874], [0.718, 4.748, 0.412], [6.031, 4.818, 10.573], [5.77, 4.87, 3.672], [7.903, 8.66, 3.154], [0.177, 7.421, 0.807], [1.257, 5.954, 2.671], [3.524, 1.842, 1.439], [10.784, 11.115, 5.699], [4.891, 10.085, 9.232], [11.291, 3.243, 6.152], [7.652, 6.361, 1.907], [5.749, 3.201, 1.979], [6.511, 8.177, 9.383], [4.121, 2.349, 3.893], [1.614, 5.173, 9.358], [1.096, 10.005, 7.346], [6.898, 1.447, 9.242], [3.281, 4.316, 2.17], [7.821, 11.023, 4.523], [8.191, 4.155, 3.154], [0.095, 9.102, 9.616], [3.469, 11.283, 5.749], [3.296, 8.694, 3.678], [9.974, 9.562, 7.585], [5.517, 7.828, 2.287], [8.296, 3.749, 9.492], [8.384, 11.182, 1.912], [1.39, 1.079, 0.061], [4.928, 1.978, 6.607], [7.345, 1.827, 3.091], [0.308, 0.376, 9.174], [7.445, 8.467, 0.491], [8.315, 4.272, 0.538], [4.873, 4.694, 6.11], [2.704, 3.224, 10.731], [6.795, 3.112, 5.078], [7.664, 8.83, 5.868], [6.543, 3.647, 7.667], [8.628, 1.99, 7.382], [10.128, 0.919, 11.203], [10.3, 6.998, 8.23], [1.505, 3.803, 4.16], [8.193, 6.342, 10.371], [0.898, 1.372, 4.423], [9.792, 1.124, 3.771], [0.218, 2.901, 9.971], [4.285, 7.807, 7.923], [2.343, 2.322, 6.353], [4.154, 7.612, 10.531], [2.379, 10.211, 9.684], [5.691, 9.608, 4.177]], "Si": [[4.197, 2.959, 2.452], [0.963, 10.315, 8.931], [2.295, 4.907, 3.337], [7.306, 9.469, 4.485], [10.19, 8.438, 8.804], [6.714, 3.402, 3.416], [1.134, 2.739, 5.327], [11.159, 9.689, 6.399], [2.876, 1.747, 11.387], [7.611, 4.816, 10.536], [11.13, 0.273, 4.183], [7.622, 2.639, 8.443], [3.695, 11.152, 9.401], [3.499, 1.189, 6.612], [4.846, 8.37, 9.302], [8.311, 0.566, 3.283], [8.626, 5.078, 1.915], [0.197, 5.955, 1.395], [0.058, 1.354, 10.518], [5.765, 3.308, 6.289], [4.818, 5.583, 4.73], [7.721, 7.88, 10.387], [1.291, 4.08, 10.45], [7.123, 7.866, 1.978], [4.816, 8.296, 3.74]]}}, "structure_relaxed_by_dft": {"cubic_cell_side_angstrom": 11.33, "positions_angstrom": {"Ba": [[3.091, 11.26, 3.299], [4.207, 5.212, 8.757], [10.177, 9.789, 0.918], [7.323, 10.722, 7.493], [7.39, 1.613, 0.298]], "Na": [[9.371, 7.265, 5.961], [1.754, 7.439, 10.352], [4.876, 5.858, 0.872], [11.142, 4.916, 7.817], [3.134, 8.931, 6.249], [9.088, 2.909, 5.251], [10.689, 1.468, 7.369], [1.07, 8.221, 3.477]], "O": [[5.208, 7.142, 4.877], [3.327, 0.698, 8.153], [11.282, 8.395, 5.399], [10.107, 5.499, 2.083], [3.223, 5.73, 4.374], [0.262, 10.52, 3.057], [3.885, 0.74, 10.638], [8.865, 8.734, 9.732], [0.701, 4.732, 0.438], [6.041, 4.725, 10.538], [5.746, 4.876, 3.686], [7.898, 8.564, 3.094], [0.156, 7.416, 0.784], [1.255, 5.994, 2.668], [3.482, 1.893, 1.461], [10.75, 11.069, 5.604], [4.874, 9.992, 9.257], [11.192, 3.217, 6.098], [7.562, 6.259, 1.862], [5.733, 3.252, 1.953], [6.42, 8.012, 9.262], [4.163, 2.416, 3.897], [1.573, 5.189, 9.288], [1.104, 9.952, 7.291], [6.842, 1.372, 9.187], [3.279, 4.368, 2.161], [7.856, 10.908, 4.522], [8.159, 4.095, 3.163], [0.067, 9.026, 9.537], [3.426, 11.169, 5.706], [3.278, 8.661, 3.668], [9.912, 9.528, 7.49], [5.473, 7.756, 2.286], [8.288, 3.654, 9.427], [8.234, 11.094, 1.884], [1.353, 1.105, 0.085], [4.904, 1.929, 6.564], [7.213, 1.787, 3.136], [0.291, 0.381, 9.122], [7.366, 8.361, 0.446], [8.353, 4.202, 0.535], [4.831, 4.668, 6.121], [2.678, 3.241, 10.649], [6.781, 3.141, 5.098], [7.674, 8.676, 5.809], [6.484, 3.601, 7.675], [8.546, 1.914, 7.297], [10.0, 0.925, 11.125], [10.211, 6.944, 8.109], [1.5, 3.825, 4.134], [8.19, 6.262, 10.268], [0.923, 1.394, 4.316], [9.725, 1.139, 3.668], [0.188, 2.908, 9.899], [4.121, 7.771, 7.901], [2.323, 2.298, 6.309], [4.13, 7.5, 10.517], [2.353, 10.132, 9.665], [5.71, 9.561, 4.13]], "Si": [[4.187, 3.01, 2.443], [0.95, 10.243, 8.88], [2.286, 4.946, 3.332], [7.32, 9.362, 4.445], [10.097, 8.384, 8.691], [6.654, 3.39, 3.433], [1.127, 2.733, 5.27], [11.102, 9.646, 6.316], [2.837, 1.772, 11.328], [7.623, 4.736, 10.465], [11.071, 0.297, 4.079], [7.575, 2.564, 8.391], [3.676, 11.066, 9.38], [3.468, 1.155, 6.573], [4.763, 8.282, 9.266], [8.23, 0.555, 3.26], [8.589, 5.015, 1.919], [0.192, 5.959, 1.4], [0.018, 1.366, 10.456], [5.721, 3.279, 6.285], [4.794, 5.579, 4.756], [7.646, 7.777, 10.261], [1.254, 4.089, 10.378], [7.07, 7.776, 1.943], [4.798, 8.259, 3.737]]}}, "run_times": ["melt and quench on the learned potential PET-MAD-S 1.6 (with VASP's single points, to correct its pressure), 6 runs (97 to 103 atoms): 6,855 to 7,268 s each on 4 vCPUs (AMD EPYC).", "r²SCAN+rVV10 relaxation in VASP, 6 runs (97 to 103 atoms): 733 to 5,007 s each on 16 vCPUs (AMD EPYC, Intel Xeon).", "r²SCAN response to a field in VASP, 4 runs (97 to 103 atoms): 869 to 2,387 s each on 16 vCPUs (AMD EPYC, Intel Xeon).", "r²SCAN response to a field in VASP (again, by damped steps, as the Born charges had missed their sum rule), 2 runs (97 atoms): 1,103 to 3,119 s each on 16 vCPUs (AMD EPYC, Intel Xeon).", "r²SCAN+rVV10 force constants in VASP, 4 runs (97 to 103 atoms): 839 to 1,361 s each on 16 vCPUs (AMD EPYC, Intel Xeon).", "r²SCAN+rVV10 elastic constants in VASP, 5 runs (97 to 103 atoms): 1,803 to 2,323 s each on 16 vCPUs (AMD EPYC, Intel Xeon).", "HSE06 levels in VASP, 4 runs (97 to 103 atoms): 129 to 277 s each on 16 vCPUs (AMD EPYC, Intel Xeon).", "r²SCAN optical spectrum in VASP, 4 runs (97 to 103 atoms): 404 to 1,097 s each on 16 vCPUs (AMD EPYC, Intel Xeon).", "r²SCAN+rVV10 elastic constants in VASP, with no result: 1,615 s on 16 vCPUs (AMD EPYC)."]}